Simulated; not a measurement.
{"formula": "La3Se4", "space_group": "I-43d", "property": "sound speeds, the Debye temperature, and rough estimates of the thermal conductivity", "method": {"name": "Christoffel's equation for sound, starting from the crystal as relaxed in PBEsol", "program": "dft", "run_in": "PBEsol", "by_quantity": ["Debye temperature, longitudinal speed of sound, transverse speed of sound: PBEsol, from the elastic constants"], "in_general": "The elastic constants, from strained cells in the ground state's own method, give the speeds and the Debye temperature. Cahill's model gives the conductivity of a glass, and Slack's formula a rough one for the crystal, with no scattering calculated and the anharmonicity guessed from Poisson's ratio. In our test on 51 measured crystals, with r²SCAN's elastic constants, Slack's was typically off by a factor of 2.6, either way. The ground state's own program gives the stresses. Our own scripts fit the elastic constants to them, and apply the published formulas."}, "values": {"longitudinal_sound_speed_of_a_polycrystal_in_km/s": 4.17, "shear_sound_speed_of_a_polycrystal_in_km/s": 2.2, "Debye_mean_of_the_sound_speeds_in_km/s": 2.46, "highest_sound_speed_in_any_direction_in_km/s": 4.24, "lowest_sound_speed_in_any_direction_in_km/s": 2.13, "acoustic_impedance_of_a_polycrystal_in_MRayl": 28.3, "Debye_temperature_from_the_elastic_constants_in_K": 248, "least_lattice_thermal_conductivity_at_300_K_by_Cahill's_model_in_W/(m_K)": 0.52, "lattice_thermal_conductivity_at_300_K_by_Slack's_formula_in_W/(m_K)": null}, "structure": {"cell": {"a": 8.948}, "sites": [["La", "12a", 0.375, 0, 0.25], ["Se", "16c", 0.0768, 0.0768, 0.0768]], "relaxed_in": "PBEsol", "starting_structure": "a measured one from the Crystallography Open Database"}, "notes_on_the_results": {"notes": ["Sound, from the elastic constants by the DFT code's PBEsol: in a polycrystal 4.17 km/s lengthwise and 2.20 in shear, from a bulk modulus of 74.3 GPa, a shear modulus of 32.8 GPa and a density of 6.79 g/cm³. Its acoustic impedance is 28.3 MRayl.", "The three waves' speeds in km/s are 4.24, 2.13 and 2.13 along a. Over all directions they range from 2.13 to 4.24.", "Debye temperature: 248 K, from a mean speed of 2.46 km/s, which is over the single crystal's directions and weights the slowest waves most.", "Cahill's model gives 0.52 W/(m K) at 300 K for the conductivity that its lattice would have as a glass, which is roughly the least that it could have.", "In PBEsol it is a metal, whose electrons carry and scatter heat, so Slack's estimate is left out."]}, "run_times": {"this_calculation": ["PBEsol relaxation in a fixed cell for the elastic constants, 2 runs (14 atoms, 9×9×9 k-mesh): 2.1 min (5 steps) and 4.0 min (6 steps) on 16 vCPUs."]}}